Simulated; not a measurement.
{"formula": "Mg4MnPd15", "space_group": "P4/mmm", "property": "Bader charges", "method": {"name": "r²SCAN, with Bader's analysis of the density", "program": "our DFT code", "known_error": "In our tests on over 100 crystals, our DFT code's and VASP's mean charges of an element differed by 0.01 e in the median, and by about 0.3 e at most, in perchlorates, where our DFT code's match a calculation with all the electrons."}, "notes": ["Sites are numbered by element in the order of the structure's list, and are given only where an element's atoms differ by 0.05 e or more.", "A Bader charge is not an oxidation state: in a salt it's usually smaller, and in an alloy it also counts how the atoms share the space.", "Our own script averages the atoms' charges, and gives any maximum of the density on a bond between two like atoms of a non-metal or metalloid to those atoms.", "Electrons between the atoms, as in an electride, count as an atom's unless the density has a maximum there.", "The remaining notes are on the crystal's structure and ground state.", "r²SCAN can give a metal moments that are too large, or that the real one lacks, and can choose the wrong order."], "caution": "The crystal's structure or ground state is in some doubt; see the notes after the results.", "values": {"mean_charges_e": {"Mg": 1.62, "Mn": 0.99, "Pd": -0.5}, "charges_of_unlike_sites_e": {"Pd1": -0.32, "Pd2": -0.54, "Pd3": -0.55, "Pd4": -0.55, "Pd5": -0.43, "Pd6": -0.54}, "mean_basin_volumes_Å3": {"Mg": 5.4, "Mn": 10.8, "Pd": 18.0}}, "structure": {"cell": {"a": 3.924, "c": 19.648}, "sites": [["Mg", "2g", 0, 0, 0.199], ["Mg", "2g", 0, 0, 0.3994], ["Mn", "1a", 0, 0, 0], ["Pd", "1c", 0.5, 0.5, 0], ["Pd", "2e", 0, 0.5, 0.5], ["Pd", "2h", 0.5, 0.5, 0.1987], ["Pd", "2h", 0.5, 0.5, 0.3997], ["Pd", "4i", 0, 0.5, 0.0981], ["Pd", "4i", 0, 0.5, 0.2992]], "relaxed_in": "r²SCAN", "starting_structure": "a calculated one from the Alexandria database"}, "ground_state": {"method": "r²SCAN", "program": "our DFT code", "energy_above_hull_meV_per_atom": 7, "magnetic_order": "antiferromagnetic", "kind_of_order_is_decided_in_this_method": false}, "notes_on_the_results": {"notes": ["The remaining notes are on the crystal's structure and ground state.", "The magnetic order is undecided, since the lowest states are too close to rank with confidence."]}, "run_times": {"this_property": ["Our DFT code, r²SCAN single point with Bader charges (80 atoms, 256 k-points, spin-polarised): 31 min on 32 vCPUs (Intel Xeon)."]}}